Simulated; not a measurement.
{"material": "Ni₃Ga with Sb on 2 of 5 Ga sites", "family": "alloyed compounds of solder joints and wire bonds", "design": {"compound": "Ni3Ga", "pad_additive": "none", "pad_percent": 30, "solder_additive": "Sb", "solder_percent": 50}, "formula": "Ni15Ga3Sb2", "started_from": "a structure of the plain compound from a list of calculated crystals, which a learned potential may have relaxed", "space_group_of_that_start": "Pm-3m", "method": "r²SCAN, at 0 K, with the cell and atoms relaxed and without spin–orbit coupling", "check_against_measurements": {"summary": "For plain compounds the change of volume passed its check against diffraction, where differences between two missed by 1.6 percentage points (root mean square, 106 crystals), or 2.1 for those of Fe and Co (19). So did an additive's effect on it in alloys without Fe or Co, missing by 0.8 in 10 series. The heat was compared with calorimetry on 52 crystals, and on 11 additions, whose effects it missed by 3.7 kJ for each mole of atoms, against a bar of 2.5, and the energy above rivals is unchecked.", "properties": {"change of volume": {"bar": "missed, with an error in an additive's effect of 1.01 percentage points in alloys with Fe or Co, the only ones that missed, against a bar of 1 and 1.7 for predicting no change", "least_change_taken_as_resolved": "2.2 percentage points"}, "heat of reaction": {"bar": "missed, with an error in a change of 11 kJ for each mole of atoms, against a bar of 8 and 27 for predicting no change", "least_change_taken_as_resolved": "11.1 kJ/mol of atoms"}}}, "warnings": "The compound is in the lowest of the ordered structures that were tried, which isn't always the one that is known, and it may form only when hot or under pressure. Most measured compounds of Cu, Ni, Fe and Co give out more heat than is calculated, so a positive heat needn't mean that one doesn't form. The rivals are the elements and a list of binary compounds, calculated in the same way, with no solid solutions or ternary compounds. Phonons aren't tested.", "volume_change_on_forming_from_the_solid_elements_percent": -16.32, "heat_of_formation_kJ_per_mole_of_atoms": -20.52, "energy_above_its_rivals_kJ_per_mole_of_atoms": 0.5, "rivals_lowest_mixture_by_shares_of_the_atoms": {"Ni": 0.2, "Ni3Ga": 0.6, "NiSb": 0.2}, "largest_move_of_an_atom_on_relaxing_angstrom": 0.07, "largest_strain_of_the_cells_shape_percent": 0.1, "passes_the_test_of_stability": true, "test_of_stability": "On relaxing, no atom moves by over 0.6 Å and the cell's shape strains by at most 12%. The crystal also lies at most 5 kJ for each mole of atoms above its rivals, or, if the compound without additives already lies above its own rivals, at most 5 kJ more than that.", "volume_cubic_angstrom_per_atom": 11.654, "density_g_per_cm3": 9.498, "structure_before_relaxing": {"cell_angstrom": [[7.6396, -2.5465, 0.0], [7.6396, 2.5465, 0.0], [-1.6977, 0.0, 6.0022]], "symbols": ["Ga", "Ni", "Ni", "Ni", "Ga", "Ni", "Ni", "Ni", "Ga", "Ni", "Ni", "Ni", "Sb", "Ni", "Ni", "Ni", "Sb", "Ni", "Ni", "Ni"], "fractional_positions": [[0.8, 0.8, 0.7], [0.6, 0.1, 0.4], [0.7, 0.2, 0.8], [0.3, 0.3, 0.7], [0.0, 0.0, 0.5], [0.8, 0.3, 0.2], [0.9, 0.4, 0.6], [0.5, 0.5, 0.5], [0.2, 0.2, 0.3], [0.0, 0.5, 0.0], [0.1, 0.6, 0.4], [0.7, 0.7, 0.3], [0.4, 0.4, 0.1], [0.2, 0.7, 0.8], [0.3, 0.8, 0.2], [0.9, 0.9, 0.1], [0.6, 0.6, 0.9], [0.4, 0.9, 0.6], [0.5, -0.0, 0.0], [0.1, 0.1, 0.9]]}, "structure_after_relaxing": {"cell_angstrom": [[7.6325, -2.5462, 0.0049], [7.6325, 2.5462, 0.0049], [-1.6923, 0.0, 5.9955]], "symbols": ["Ga", "Ni", "Ni", "Ni", "Ga", "Ni", "Ni", "Ni", "Ga", "Ni", "Ni", "Ni", "Sb", "Ni", "Ni", "Ni", "Sb", "Ni", "Ni", "Ni"], "fractional_positions": [[0.79806, 0.79806, 0.70122], [0.60355, 0.094, 0.40484], [0.70569, 0.18949, 0.79203], [0.29821, 0.29821, 0.69287], [0.0, 0.0, 0.5], [0.81051, 0.29431, 0.20798], [0.906, 0.39645, 0.59516], [0.5, 0.5, 0.5], [0.20194, 0.20194, 0.29878], [0.0, 0.5, 0.0], [0.094, 0.60355, 0.40484], [0.70179, 0.70179, 0.30713], [0.40074, 0.40074, 0.10021], [0.18949, 0.70569, 0.79203], [0.29431, 0.81051, 0.20798], [0.89968, 0.89968, 0.10056], [0.59926, 0.59926, 0.89979], [0.39645, 0.906, 0.59516], [0.5, 0.0, 0.0], [0.10032, 0.10032, 0.89944]]}, "additives_sites": "One ordered arrangement, the lowest that the learned potential PET-MAD found on relaxing candidates. It also gave the starting volume.", "moments_from_a_parallel_start_bohr_magnetons": [-0.02, 0.23, 0.13, 0.25, -0.02, 0.13, 0.23, 0.12, -0.02, 0.14, 0.23, 0.25, -0.01, 0.13, 0.13, 0.12, -0.01, 0.23, 0.14, 0.12], "unused_percentage": "Where the design's additive is \"none\", nothing is added, and the percentage beside it has no effect.", "run_times": ["search of arrangements with the learned potential PET-MAD (20 atoms): 27 s on 16 vCPUs (Intel Xeon).", "r²SCAN relaxation of the cell (20 atoms): 286 s on 16 vCPUs (AMD EPYC).", "r²SCAN relaxation of the cell (20 atoms): 221 s on 60 vCPUs (Intel Xeon)."]}